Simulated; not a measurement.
{"subject": "A step of wet etching: the Ge–Te bond of GeH₂(OH)–TeGeH₃, attacked in water by water, with 3 further water molecules", "context": "The cluster is a free molecule that stands for one site of GeTe, with no lattice to hold it. The etchant is met in rinses and every aqueous bath. Clusters and etchants are crossed systematically, so this needn't be a workable etch, and one step's rate isn't a film's etch rate.", "cluster_smiles": "[OH][GeH2:1][Te:2][GeH3]", "etchant_smiles": "[OH2:3]", "numbered_atoms": "1 is the centre, 2 leaves it, and 3 or an atom like it attacks. Protons on N, O, S and halogens are free to move, so the names are of the starting forms.", "total_charge": 0, "method": {"search": "A learned potential (OrbMol-v2), with a correction for the solvent that we fitted to DFT, searched at random for the complexes, intermediates and saddles, with protons passing directly or by way of the other molecules. It kept only paths on which the named etchant breaks the named bond, though a water may bind the centre too, and which leave the cluster's other bonds whole. So an attack by another of the molecules, on another bond or on a capping group may be faster. Most of that search ran on a quicker network that we taught to copy the potential, which then refined the lowest. All structures are closed shells, so no path by way of radicals, or of the solid's own electrons and holes, was searched.", "structures_and_vibrations": "B3LYP-D4 in PySCF, in a C-PCM continuum of water with SMD's radii (but at least 2 Å for metals), then converged the lowest candidates, followed each saddle downhill to both its ends by relaxations in short steps, and gave the vibrations, by differences of its forces. Its basis is def2-SVP on H to F, and def2-TZVP on heavier atoms without the main groups' f functions, with diffuse functions on N, chalcogens and halogens. Every structure, vibration and energy here is from DFT or beyond. ", "energies": "Final energies are single points by PySCF, in the def2-TZVPD basis with density fitting, in SMD's continuum of water at 25 °C, with SMD18's radii for Br and I and at least 2 Å for each metal. Elements past Kr have def2's scalar-relativistic core potentials, and there is no other relativity, no spin–orbit coupling and no counterpoise correction. The second continuum is C-PCM, with 1.2 times the van der Waals radii (1.32 Å for H, and at least 2.4 Å for metals) and no surface tensions. The values in a vacuum are on the same structures. There most ions with two or more negative charges don't bind their last electrons, which only the basis holds in. CCSD(T) is a composite estimate of its basis limit in a vacuum, with ωB97M-V's solvation energy added: Hartree–Fock in quadruple zeta, MP2's correlation extrapolated from triple and quadruple zeta (both by PySCF), and Psi4's DLPNO-CCSD(T) less its local MP2 in triple zeta, with its normal cut-offs, but for a tight one on pairs and looser ones on triples. The bases are jun-cc-pV(n+d)Z for H, B to F and Al to Cl, cc-pwCVnZ for the d block, and aug-cc-pwCVnZ less its highest diffuse shell for the heavier p block, with core potentials from Cu on. The d block's outer cores and the heavier p block's d shells are correlated, and other cores are frozen. On 14 small reactions of ours, the local approximation was 0.014 eV (0.6% of their mean size) from canonical CCSD(T) on average, and at most 0.04 eV (3%), and bound every complex a little too weakly.", "charges_and_bond_orders": "Charges, Wiberg's bond orders (both in intrinsic atomic orbitals) and frontier levels are ωB97M-V's in SMD. Atoms are numbered by their lines in that point's own structure, and angles are in degrees.", "free_energies": "A free energy adds to each method's energy the zero-point and thermal terms of a rigid rotor and harmonic oscillator, with Grimme's free-rotor entropy for soft modes, at 1 mol/L. Each state is the lowest arrangement that was found for it, with no symmetry number or entropy of conformers, so values are for one bond. Changes of conformer and of hydrogen bonds, the moves of protons away from an intermediate's centre or within the reactants' and products' complexes, and a metal's uptake of water are all taken to be fast.", "barriers_and_rates": "The barrier is the largest rise in free energy along the path, from the separate reactants, their complex, or any intermediate that is reached before that rise's top. B3LYP-D4, with estimated thermal terms, judges which minima off the path are so reached. But where such a minimum seemed deep enough to raise the barrier, and its way in lay within about 30 kJ/mol of that top, ωB97M-V at 25 °C settles it for all methods. Every method's barrier is along the path that is lowest by ωB97M-V, which needn't be its own lowest. Rates are Eyring's, with no tunnelling or recrossing. The continuum is that of pure water at 25 °C at every temperature, which is a rough stand-in for a hot or concentrated bath, and its own entropy is counted in the energy. Bringing molecules together costs a gas's entropy here, so a barrier from the separate reactants probably grows too fast with temperature, by roughly 15 kJ/mol in 100 K, and these rates give no reliable activation energy."}, "known_errors": "These calculations missed their check against measurements, in every method. On 31 measured rates of molecules in water, ωB97M-V's barriers are 13 kJ/mol (17%) off on average, which is over a hundredfold in rate. It orders 49 of 53 clearly different pairs of molecules' rates rightly, but its differences are about as far off as the measured ones are large. Against 19 etch rates of Si, Ge and their compounds, each taken as one site's barrier, it's 27 kJ/mol (30%) off, and orders only 16 of 21 clear pairs rightly, so it doesn't predict selectivities. Its 22 activation energies are 30 kJ/mol (51%) too low on average. No molecule tested an oxidation, fluoride's attack on Si, or any bond of Si or Ge but Si–O, and nothing tested HfO₂, ZrO₂, a low-k film or any III–V compound but AlN. In our own tests, three new searches in place of the one, with an earlier and less thorough way of following them up, moved 102 barriers by 4 kJ/mol (6%) on average, 13 of them by over 10, and by at most 26. Converging and vibrating the structures again in a triple-zeta basis on every atom moved 21 smaller cases' barriers by 1.2 kJ/mol (1.4%) on average, and by at most 4. The forces leave out the grid's response. Adding it, on a finer grid, moved 34 structures' free energies by 0.3 kJ/mol on average (0.4% of a typical barrier), and by at most 3.", "separate_reactants": {"about": "The zero of every level is the cluster alone at 1 mol/L, and the etchant together with its waters at 13.8 mol/L, which is pure water's 55.3 shared among such clusters, each in the continuum.", "cluster": {"centre": "Ge2", "centre's_charge": 0.75, "centre's_neighbours": [{"atoms": "Ge2–Te3", "group": "Te(Ge), which leaves", "length_ang": 2.576, "bond_order": 1.01, "charge": -0.18}, {"atoms": "Ge2–O1", "group": "OH", "length_ang": 1.825, "bond_order": 0.73, "charge": -0.89, "hydrogen_bonds_accepted": 0, "angle_from_the_leaving_atom": 111}, {"atoms": "Ge2–H6", "group": "H", "length_ang": 1.534, "bond_order": 0.93, "charge": -0.09, "angle_from_the_leaving_atom": 112}, {"atoms": "Ge2–H7", "group": "H", "length_ang": 1.539, "bond_order": 0.92, "charge": -0.09, "angle_from_the_leaving_atom": 108}], "highest_filled_eV": -8.332, "lowest_empty_eV": 0.651}, "etchant_with_its_waters": {"molecules": "4 H₂O", "highest_filled_eV": -11.552}}, "mechanism": "direct: no adduct of the new group was found to lie on the path", "lowest_path_found": [{"point": "the reactants' complex", "molecules": "Ge₂TeH₆O + 4 H₂O", "free_energy_at_25_C_kJ_per_mol": {"ωB97M-V": 15.0, "PBE0-D3(BJ)": 8.5, "r²SCAN-D4": 10.5, "LC-ωPBE-D3(BJ)": 13.2, "ωB97M-V in C-PCM": 17.0}, "energy_without_thermal_terms_by_ωB97M-V_kJ_per_mol": -34.6, "centre": "Ge2", "centre's_charge": 0.74, "centre's_neighbours": [{"atoms": "Ge2–Te3", "group": "Te(Ge), which leaves", "length_ang": 2.581, "bond_order": 1.0, "charge": -0.16}, {"atoms": "Ge2–O1", "group": "OH", "length_ang": 1.819, "bond_order": 0.73, "charge": -0.85, "hydrogen_bonds_accepted": 1, "angle_from_the_leaving_atom": 112}, {"atoms": "Ge2–H10", "group": "H", "length_ang": 1.539, "bond_order": 0.93, "charge": -0.09, "angle_from_the_leaving_atom": 108}, {"atoms": "Ge2–H11", "group": "H", "length_ang": 1.534, "bond_order": 0.93, "charge": -0.09, "angle_from_the_leaving_atom": 111}]}, {"point": "saddle 1", "what": "Between the two ends of its descents, Ge2–O5 forms, Ge2–Te3 breaks and H15 moves from O5 to O7.", "unstable_mode_per_cm": "358i", "that_mode_mostly_changes": ["O5–H15", "O7–H15"], "free_energy_at_25_C_kJ_per_mol": {"ωB97M-V": 67.7, "PBE0-D3(BJ)": 60.8, "r²SCAN-D4": 55.9, "LC-ωPBE-D3(BJ)": 66.4, "ωB97M-V in C-PCM": 70.4}, "energy_without_thermal_terms_by_ωB97M-V_kJ_per_mol": 20.9, "centre": "Ge2", "centre's_charge": 1.01, "centre's_neighbours": [{"atoms": "Ge2–Te3", "group": "Te(Ge), which leaves", "length_ang": 3.078, "bond_order": 0.41, "charge": -0.63}, {"atoms": "Ge2–O1", "group": "OH", "length_ang": 1.833, "bond_order": 0.7, "charge": -0.84, "hydrogen_bonds_accepted": 1, "angle_from_the_leaving_atom": 85}, {"atoms": "Ge2–O5", "group": "OH", "length_ang": 1.938, "bond_order": 0.52, "charge": -0.79, "hydrogen_bonds_accepted": 1, "angle_from_the_leaving_atom": 173}, {"atoms": "Ge2–H10", "group": "H", "length_ang": 1.527, "bond_order": 0.91, "charge": -0.09, "angle_from_the_leaving_atom": 89}, {"atoms": "Ge2–H11", "group": "H", "length_ang": 1.525, "bond_order": 0.9, "charge": -0.1, "angle_from_the_leaving_atom": 84}], "other_changing_bonds": [{"atoms": "O5–H15", "length_ang": 1.295, "bond_order": 0.35}, {"atoms": "O7–H15", "length_ang": 1.14, "bond_order": 0.49}]}, {"point": "the products' complex", "molecules": "GeH₄O₂ + GeTeH₃⁻ + H₃O⁺ + 2 H₂O", "free_energy_at_25_C_kJ_per_mol": {"ωB97M-V": 53.3, "PBE0-D3(BJ)": 47.3, "r²SCAN-D4": 43.8, "LC-ωPBE-D3(BJ)": 50.9, "ωB97M-V in C-PCM": 62.4}, "energy_without_thermal_terms_by_ωB97M-V_kJ_per_mol": -2.1, "centre": "Ge2", "centre's_charge": 1.18, "centre's_neighbours": [{"atoms": "Ge2–Te3", "group": "Te(Ge), which leaves", "length_ang": 4.533, "bond_order": 0, "charge": -0.78}, {"atoms": "Ge2–O1", "group": "OH", "length_ang": 1.818, "bond_order": 0.73, "charge": -0.83, "hydrogen_bonds_accepted": 1}, {"atoms": "Ge2–O6", "group": "OH", "length_ang": 1.82, "bond_order": 0.72, "charge": -0.82, "hydrogen_bonds_accepted": 1}, {"atoms": "Ge2–H10", "group": "H", "length_ang": 1.527, "bond_order": 0.92, "charge": -0.09}, {"atoms": "Ge2–H11", "group": "H", "length_ang": 1.523, "bond_order": 0.94, "charge": -0.08}]}], "barrier": {"at_25_C_kJ_per_mol": {"ωB97M-V": 67.7, "PBE0-D3(BJ)": 60.8, "r²SCAN-D4": 55.9, "LC-ωPBE-D3(BJ)": 66.4, "ωB97M-V in C-PCM": 70.4}, "range_over_the_methods_kJ_per_mol": 14.5, "that_range_as_percent_of_ωB97M-V's_barrier": 21, "by_ωB97M-V_it_runs": "from the separate reactants to saddle 1", "its_parts_by_ωB97M-V_kJ_per_mol": {"energy_in_a_vacuum": 41.2, "the_continuum": -20.4, "zero_point_energy": 1.1, "thermal_enthalpy": -1.7, "minus_T_times_entropy": 47.5}, "the_same_rise_by_the_structures'_B3LYP-D4_kJ_per_mol": 77.5}, "rates": [{"celsius": 25, "barrier_by_ωB97M-V_kJ_per_mol": 67.7, "log10_of_the_rate_per_second_in_pure_water": {"ωB97M-V": 0.9, "PBE0-D3(BJ)": 2.1, "r²SCAN-D4": 3.0, "LC-ωPBE-D3(BJ)": 1.2, "ωB97M-V in C-PCM": 0.5}}, {"celsius": 80, "barrier_by_ωB97M-V_kJ_per_mol": 77.2, "log10_of_the_rate_per_second_in_pure_water": {"ωB97M-V": 1.4, "PBE0-D3(BJ)": 2.5, "r²SCAN-D4": 3.2, "LC-ωPBE-D3(BJ)": 1.6, "ωB97M-V in C-PCM": 1.0}}, {"celsius": 160, "barrier_by_ωB97M-V_kJ_per_mol": 91.3, "log10_of_the_rate_per_second_in_pure_water": {"ωB97M-V": 1.9, "PBE0-D3(BJ)": 2.8, "r²SCAN-D4": 3.4, "LC-ωPBE-D3(BJ)": 2.1, "ωB97M-V in C-PCM": 1.6}}], "net_reaction": {"about": "That bond's reaction with the neutral reagent, between separate molecules in the continuum with no explicit water, each at 1 mol/L but for water, which is pure. Against eight measured equilibria, ωB97M-V's net reactions are 28 kJ/mol (109%) too favourable for the four in which HF replaces a borate's OH, and 6 (47%) off on average for the rest.", "smiles": "O + [OH][GeH2][Te][GeH3] >> [GeH3][TeH] + [OH][GeH2][OH]", "free_energy_at_25_C_kJ_per_mol": {"ωB97M-V": 16.5, "PBE0-D3(BJ)": 28.8, "r²SCAN-D4": 19.6, "LC-ωPBE-D3(BJ)": 19.8, "CCSD(T)": 22.8, "ωB97M-V in C-PCM": 15.9}, "energy_without_thermal_terms_by_ωB97M-V_kJ_per_mol": 40.4}, "starts_in_the_search": 9741, "series": ["GeH₂(OH) bound to a chalcogen, in which what changes is the group that leaves", "GeH₂(OH)–TeGeH₃ with each etchant"], "structures_ang": {"the separate cluster": ["O -0.177 -1.857 -1.475", "Ge 0.936 -0.418 -1.333", "Te 1.473 0.083 1.137", "Ge -0.880 1.077 1.620", "H 0.217 -2.649 -1.076", "H 0.113 0.700 -1.985", "H 2.254 -0.745 -2.057", "H -1.179 2.175 0.584", "H -1.946 -0.029 1.546", "H -0.809 1.664 3.039"], "the reactants' complex": ["O -1.040 -1.613 -0.584", "Ge -1.491 -1.736 1.174", "Te 0.107 -0.375 2.677", "Ge -0.858 1.932 1.961", "O 2.525 -0.034 -0.082", "O -1.248 0.823 -1.729", "O 1.286 1.821 -1.681", "O 1.526 -2.341 -1.144", "H -1.192 -0.082 -1.321", "H -1.383 -3.212 1.593", "H -2.913 -1.161 1.208", "H -0.862 2.823 3.215", "H -2.287 1.711 1.439", "H 0.032 2.553 0.873", "H 2.097 0.664 -0.641", "H 1.996 -0.043 0.739", "H -1.575 0.675 -2.629", "H 0.351 1.490 -1.720", "H 1.230 2.663 -1.205", "H -0.120 -1.941 -0.766", "H 1.851 -3.081 -0.610", "H 1.969 -1.536 -0.767"], "saddle 1": ["O 0.807 0.717 -1.813", "Ge 0.586 -1.078 -1.512", "Te 3.486 -0.975 -0.486", "Ge 2.576 0.185 1.611", "O -1.291 -0.971 -1.985", "O -1.930 -1.154 1.873", "O -2.473 0.293 -0.277", "O -0.720 2.238 -0.170", "H 1.751 0.927 -1.698", "H 1.049 -1.986 -2.647", "H 0.267 -1.525 -0.089", "H 2.393 1.707 1.399", "H 3.511 -0.012 2.826", "H 1.187 -0.399 1.976", "H -1.970 -0.298 -1.111", "H -1.456 -0.631 -2.880", "H -0.960 -1.146 1.931", "H -1.880 1.106 -0.167", "H -2.333 -0.245 0.561", "H -2.233 -0.781 2.716", "H -0.085 1.743 -0.754", "H -0.281 2.285 0.694"], "the products' complex": ["O -0.398 2.307 -0.217", "Ge -1.098 1.588 -1.733", "Te -2.310 -2.213 0.418", "Ge -1.576 -0.422 2.088", "O 1.780 -0.705 -0.935", "O -0.555 -0.146 -1.820", "O 2.075 1.409 0.467", "O 1.236 -2.732 0.552", "H -0.964 2.136 0.556", "H -2.623 1.620 -1.645", "H -0.374 2.291 -2.874", "H -2.050 -0.736 3.528", "H -2.151 0.975 1.727", "H -0.037 -0.271 2.130", "H 1.623 -1.518 -0.331", "H 1.991 0.113 -0.344", "H -1.125 -0.743 -1.265", "H 0.864 -0.489 -1.352", "H 1.202 1.825 0.242", "H 2.751 2.017 0.128", "H 0.248 -2.732 0.541", "H 1.490 -3.573 0.138"]}, "run_times": ["search by a learned potential (OrbMol-v2) plus a model of solvation, 2 runs (12 to 22 atoms): 287 to 1,265 s each on 16 vCPUs (AMD EPYC, Intel Xeon).", "convergence of saddles, with the descents to their ends, by B3LYP-D4 in C-PCM water, in PySCF (22 atoms): 667 s on 8 vCPUs (AMD EPYC).", "relaxation of the lowest candidates by B3LYP-D4 in C-PCM water, in PySCF, 2 runs (22 atoms): 392 to 419 s each on 8 vCPUs (AMD EPYC, Intel Xeon).", "vibrations by B3LYP-D4 in C-PCM water, in PySCF, 3 runs (22 atoms): 722 to 874 s each on 16 vCPUs (AMD EPYC, Intel Xeon).", "search by a learned potential (OrbMol-v2) plus a model of solvation, 4 runs (3 to 10 atoms): 10 to 240 s each on 4 vCPUs (AMD EPYC, Intel Xeon).", "relaxation of the lowest candidates by B3LYP-D4 in C-PCM water, in PySCF, 5 runs (3 to 12 atoms): 17 to 165 s each on 4 vCPUs (AMD EPYC).", "vibrations by B3LYP-D4 in C-PCM water, in PySCF, 5 runs (3 to 12 atoms): 7 to 281 s each on 4 vCPUs (AMD EPYC, Intel Xeon).", "def2-TZVPD single points in PySCF, in four functionals in SMD water, and in ωB97M-V also in C-PCM and a vacuum, 8 runs (3 to 22 atoms): 18 to 721 s each on 4 vCPUs (AMD EPYC, Intel Xeon)."]}